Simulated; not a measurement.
{"formula": "LaTmO3", "space_group": "Pnma", "property": "point defect", "of": {"defect": "F on O's site", "site": ["O", "4c", 0.4485, 0.25, 0.6212]}, "method": {"name": "r²SCAN supercell at one k-point, searched from several starting structures in PBEsol, corrected for its size, and set against HSE06's band edges", "program": "VASP 6.6.1, with our DFT code for the band edges and the permittivity, and pydefect 0.10.1 for the correction"}, "notes": ["Only the nearest neighbours are listed, so longer bonds may be left out.", "The remaining notes are on the crystal's structure and ground state.", "Tm is calculated as trivalent, with its 4f electrons held in the core, so their moment and levels are left out. Its PAW file is pslibrary's, regenerated with an added f projector that was set by agreement with VASP.", "Tm's empty 4f level may really lie below the conduction band, and narrow the gap.", "The gap in r²SCAN is usually too narrow, unless a real 4f level lies inside it."], "caution": "Some of these results are doubtful; see the notes after them.", "structure": {"cell": {"a": 6.017, "b": 8.394, "c": 5.828}, "sites": [["La", "4c", 0.0487, 0.25, 0.4854], ["Tm", "4a", 0, 0, 0], ["O", "4c", 0.4485, 0.25, 0.6212], ["O", "8d", 0.196, 0.5645, 0.6944]], "relaxed_in": "r²SCAN", "starting_structure": "a calculated one from the Materials Project"}, "values": {"stable_charges": null, "transition_levels": null, "formation_energy_with_fermi_level_at_valence_band_top_eV": null, "formation_energy_with_fermi_level_in_mid_gap_eV": null}, "ground_state": {"method": "r²SCAN", "program": "our DFT code", "energy_above_hull_meV_per_atom": 0, "magnetic_order_without_4f_moments": "none"}, "notes_on_the_results": {"notes": ["Charges from +1 to −3 were calculated, in a supercell of 80 atoms whose images lie 11.7 Å apart. There, at one mean-value k-point, away from Γ, VASP relaxed 20 defect structures with PBEsol, and then, with r²SCAN, the best at each charge that the defect held. A relaxation stops, often at its first step in the second functional, once it is predicted to gain under 4 meV more in the first or 8 meV in the second, and that gain is counted. One that runs out of steps may have up to 50 meV left. The size correction (after Kumagai and Oba) uses a static permittivity of 27 to 38 by axis. Of two sites it is on the one that is lowest at a charge of +1, by 0.06 eV in PBEsol. Its other charges were started only there, and on another site its levels may differ.", "The band edges are HSE06's, by our DFT code, 6.4 eV apart. Aligned by the mean electrostatic potential, HSE06's valence-band top lies 0.73 eV below r²SCAN's, and its conduction-band bottom 0.66 eV above r²SCAN's, whose gap is 5.07 eV with the supercell's settings. The 4f electrons of Tm are held in the core, so any band edge, level or trapping that they would bring is left out. Unless it is said below, a deep level stays put while those edges move, so its depth changes by that edge's shift.", "The defect's levels aren't settled, since at a charge of −3 the whole cell rearranged. Started from the same rearrangement, the perfect supercell gains nothing that matters in PBEsol, so the rearrangement is the defect's own, and reaches too far for this cell.", "The study goes on without counting those runs of the defect, so none of the numbers below is settled. As the Fermi level rises through the gap, the defect's charge goes from +1 to 0, then −2, then −3. (+1/0) lies 5.45 eV above the valence-band top and 1.00 eV below the conduction-band bottom: its electron traps itself on a single La (one with 1 F and 7 O neighbours). That comes from the closed shell's own orbital, counted from the band edge, which avoids the self-interaction that spreads such a carrier. This level moves with that edge, so HSE06's shift is no part of its depth. (0/−2) lies 5.55 eV above the valence-band top and 0.90 eV below the conduction-band bottom. It takes more than one electron at once (negative U), and there the charge −1 lies 0.18 eV higher. (−2/−3) lies 5.81 eV above the valence-band top and 0.64 eV below the conduction-band bottom. A missing state could only deepen the donor level.", "At a charge of +1, it has 2 Tm at 2.35 Å and 2 La at 2.53 to 2.67 Å, where O had 2 Tm at 2.24 Å and 2 La at 2.37 to 2.53 Å. At a charge of −2, with one unpaired electron and 66% of the atoms' spin on two La and two Tm, it has 2 Tm at 2.30 to 2.42 Å, 2 La at 2.38 to 2.47 Å and 3 O at 2.41 to 2.67 Å, where O had 2 Tm at 2.24 Å and 2 La at 2.37 to 2.53 Å (of which 1 Tm is now 3.49 Å away), and lies 1.5 Å off the site. At a charge of −3, it has 2 Tm at 2.30 to 2.45 Å, 2 La at 2.38 to 2.45 Å and 3 O at 2.43 to 2.68 Å, where O had 2 Tm at 2.24 Å and 2 La at 2.37 to 2.53 Å (of which 1 Tm is now 3.37 Å away), and lies 1.5 Å off the site. At a charge of 0 the defect has the trapped electron. 95% of its orbital is on one La. The La's 7 bonds to O, of 2.36 to 3.13 Å, lengthen by between 0.01 and 0.28 Å, and its bond to F, of 2.53 Å, lengthens by 0.05 Å.", "Formation energy, not settled: −0.69 eV with the Fermi level in mid-gap (−3.91 eV at the valence-band top and −0.89 eV at the conduction-band bottom), under the conditions of growth that favour the defect most, with chemical potentials, counted from the elements at 0 K, of −6.32 eV for F and −6.15 eV for O, in equilibrium with elemental La, solid Tm₂O₃ from the Materials Project and solid LaOF from the Materials Project. Where the energy is below zero, the defect would form until it had moved the Fermi level.", "At a charge of −2 the defect can capture a hole from the valence-band top, which frees 5.37 eV. Its luminescence isn't settled, since its levels aren't, so these numbers are only for information. The atoms then move, by 7.1 amu^½ Å in mass-weighted distance, and give 0.50 eV to phonons, so the emission peaks at 4.87 eV. Of that relaxation, 0.35 eV is the correction for the cell's size, mostly for the ions' polarisation beyond it. The motion and its forces are only those within the cell. By the forces that set off that motion, the phonons' mean energy is 68 meV, and so the Huang–Rhys factor is 7.4. That makes the band 0.43 eV wide at half its height in the cold, and 0.47 eV at 300 K. The two states' parabolas cross 11.8 eV up, which is the classical barrier to capture without light. Any error in HSE06's gap passes into these energies. This capture is at the level (−1/−2), 5.37 eV above the valence-band top and 1.08 eV below the conduction-band bottom. That isn't among the levels above, since the state at a charge of −1 misses being stable by 0.18 eV where it comes nearest. In that state, it has 2 La at 2.35 to 2.43 Å, 2 Tm at 2.40 to 2.60 Å and 3 O at 2.72 to 2.85 Å, where O had 2 Tm at 2.24 Å and 2 La at 2.37 to 2.53 Å, and lies 0.8 Å off the site.", "At a charge of −3 at least one starting structure didn't settle, or rearranged the whole cell, and is left out. Much of the conduction-band bottom lies on La, whose 4f levels r²SCAN misplaces, so the defect's levels are less sure than usual.", "The remaining notes are on the crystal's structure and ground state.", "Learned potentials relaxed some other structures of this formula and put them higher, and DFT didn't calculate them, so one may still be lower."], "on_the_method": {"known_error": "Twenty donors' levels were 0.15 eV from measured ones on average, but the seven deeper than 0.1 eV were 0.4 off and the worst 1.4; formation energies were 0.5 eV off for Schottky and Frenkel pairs, nearly all in halides, and a like calculation of neutral oxygen vacancies was 0.8 eV off."}}, "run_times": {"this_property": ["Our DFT code, r²SCAN single point (20 atoms, 36 k-points): 16 s on 4 vCPUs (Intel Xeon Platinum 8259CL).", "Our DFT code, HSE06 single point with band energies (20 atoms, 24 k-points, bands at 2 k-points): 2.2 min on 16 vCPUs (Intel Xeon).", "Our DFT code, r²SCAN single point with band energies (20 atoms, 64 k-points, bands at 4 k-points): 24 s on 4 vCPUs (Intel Xeon 6975P-C).", "Our DFT code, r²SCAN DFPT Γ-point phonons, permittivity and Born charges with their ground state (20 atoms, 36 k-points, 144-point k-mesh for the field's response in a reduced basis): 3.9 min on 16 vCPUs (AMD EPYC).", "pydefect, finite-size charge corrections, 29 runs: 2 to 4 s each on 4 vCPUs (AMD EPYC), summing to 75 s.", "Its runs, timed or not, include those on the perfect crystal, and any on an element, but not those behind its hull of competing phases."]}}